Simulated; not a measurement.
{"formula": "Sr2CeCu2Se5", "space_group": "C2/m", "property": "band gap", "method": {"name": "HSE06, without phonons or spin–orbit coupling, but for the values that name the coupling", "program": "dft", "known_error": "In our three tests on gaps that end in an empty f level, HSE06 without spin–orbit coupling lay 0 to 1.1 eV above the measured optical gap."}, "notes": ["The change that spin–orbit coupling makes to the gap is from HSE06 made self-consistent with it.", "Coordinates of k are in the reciprocal axes of the conventional cell.", "The remaining notes are on the crystal's structure and ground state.", "r²SCAN leaves the 4f electron of trivalent Ce at the Fermi level, which can make an insulator a metal. A partly filled 4f shell has several states in r²SCAN, and a calculation can end in one that is up to 0.1 eV per atom above the lowest."], "caution": "The crystal's structure or ground state is in some doubt; see the notes after the results.", "structure": {"cell": {"a": 13.608, "b": 4.159, "c": 9.675, "beta": 115.54}, "sites": [["Sr", "4i", 0.1707, 0, 0.6946], ["Ce", "2a", 0, 0, 0], ["Cu", "4i", 0.4431, 0, 0.7078], ["Se", "2d", 0, 0.5, 0.5], ["Se", "4i", 0.1574, 0, 0.3119], ["Se", "4i", 0.3805, 0, 0.0714]], "relaxed_in": "r²SCAN", "starting_structure": "a guess, made by putting other elements into another crystal's structure, and relaxing or resizing it with learned potentials"}, "values": {"band_gap_eV": 1.1, "gap_type": "indirect", "valence_top_at": "Γ", "conduction_bottom_at": "zone-boundary point k = (0.5, 0.5, 0)", "least_direct_gap_eV": 1.29, "least_direct_gap_at": "zone-boundary point k = (0, 0, 0.5)", "band_gap_with_spin_orbit_eV": 0.95, "least_direct_gap_with_spin_orbit_eV": 1.17}, "ground_state": {"method": "r²SCAN", "program": "dft", "energy_above_hull_meV_per_atom": 0, "band_gap_eV": 0.29, "magnetic_order": "none"}, "notes_on_the_results": {"notes": ["The remaining notes are on the crystal's structure and ground state.", "Its Ce comes out tetravalent, with no moment, which is doubtful in a compound without N, O, F or Cl: in our tests Ce was trivalent in all 30 such compounds that had a gap and a measured structure, though most of their formulas ask for that. So the real crystal, if it exists, may have moments on Ce, and then a narrower gap or none, whatever the method's usual error."]}, "run_times": {"this_property": ["HSE06 single point with band energies, 3 runs (10 atoms): from 1.7 min (30 k-points, bands at 5 k-points) to 4.0 min (81 k-points, bands at 6 k-points) on 16 vCPUs (AMD EPYC), summing to 7.8 min.", "r²SCAN+SOC single point with band energies (10 atoms, 54 k-points, with a search for the band edges over many further k-points): 19 s on 16 vCPUs (AMD EPYC).", "HSE06+SOC single point with band energies (10 atoms, 54 k-points, bands at 2 k-points): 19 min on 32 vCPUs (AMD EPYC).", "Together these used 12 vCPU-hours."]}}